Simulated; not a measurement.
{"formula": "La5N4F", "space_group": "Immm", "property": "surface energy and work function", "of": {"face": "(0 1 3)", "terminations": ["F, with La at 0.40 Å beneath it as cut", "La, with N at 0.46 Å, La at 0.93 Å and N at 1.28 Å beneath it as cut"]}, "method": {"name": "r²SCAN on a slab", "program": "dft", "known_error": "In our r²SCAN tests, work functions were 0.2 eV too low on average and up to 0.7 (37 faces of 16 crystals), and five elements' mean surface energies within 21% of measurement; compounds' are untested."}, "notes": ["The surface stress is rough: in our test on one face of a metal, it went from 0.8 to 1.9 N/m with the mesh and the thickness.", "The cut breaks 17.5 La–N (2.64 to 2.69 Å) and 6.6 La–F (2.64 to 2.77 Å) bonds per nm², for the two new faces together.", "The slab's two sides differ, so its energy and stress are their means, and any pair of numbers is in the order of the terminations.", "The slab is bare and stoichiometric. A learned potential (PET-OMat) chose its cut and starting positions, from which r²SCAN relaxed it, with its middle held. A reconstruction may have been missed, and no other thickness was tried."], "caution": "Some of these results are doubtful; see the notes after them.", "values": {"mean_surface_energy_J_per_m2": 1.07, "work_function_eV": [2.88, 2.87], "mean_tensile_surface_stress_averaged_over_directions_N_per_m": -0.6, "outer_atoms_move_out_from_slab_middle_A": [{"F": -0.27}, {"La": -0.13}]}, "structure": {"cell": {"a": 3.715, "b": 5.285, "c": 18.766}, "sites": [["La", "2a", 0, 0, 0], ["La", "4i", 0, 0, 0.1996], ["La", "4i", 0, 0, 0.3907], ["N", "4j", 0.5, 0, 0.0961], ["N", "4j", 0.5, 0, 0.3052], ["F", "2d", 0.5, 0, 0.5]], "relaxed_in": "r²SCAN", "starting_structure": "a calculated one from the Alexandria database", "slab": {"atoms": 30, "thickness_A": 12.1, "surface_cell": {"a": 3.72, "b": 12.42, "gamma": 81.4}}}, "ground_state": {"method": "r²SCAN", "program": "dft", "energy_above_hull_meV_per_atom": 30, "magnetic_order": "none"}, "notes_on_the_results": {"notes": ["Those differ slightly, which adds to the error of any difference between the runs, and can by itself fail a check.", "Another cut of this face gives 0.99 J/m², as the mean of its two sides.", "Another cut of this face gives 1.07 J/m²."]}, "run_times": {"this_property": ["The learned potential PET-OMat, first guess at the structure, which DFT may not use (10 atoms): 19 s on 4 vCPUs (AMD EPYC).", "The learned potential PET-OMat, screening and relaxations of candidate slabs, 3 runs (at most 112 atoms): from 53 s (1 face) to 4.4 min (14 faces) on 16 vCPUs (Intel Xeon), summing to 6.2 min.", "r²SCAN relaxation in a fixed cell, 6 runs (cell with vacuum): from 67 s (40 atoms, 35 k-points, 7 steps) to 5.8 min (60 atoms, 20 k-points, 7 steps) on 16 vCPUs, summing to 23 min.", "r²SCAN single point, 11 runs: from 51 s (20 atoms, 765 k-points) to 6.4 min (60 atoms, 40 k-points, cell with vacuum) on 16 vCPUs, summing to 28 min.", "r²SCAN single point (40 atoms, 88 k-points, cell with vacuum): 74 s on 16 vCPUs (AMD EPYC).", "Together these used 16 vCPU-hours.", "These runs were for 6 cuts of its faces together."]}}